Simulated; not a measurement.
{"formula": "BaSb3", "space_group": "C2/m", "property": "pair of antisites", "of": {"defect": "Ba and Sb on each other's sites", "charge": 0}, "method": {"name": "r²SCAN+rVV10 supercell, relaxed in a fixed cell", "program": "dft", "known_error": "It wasn't checked against measurement; in our tests larger cells changed it by up to 0.52 eV, and may change it by more where the two atoms aren't neighbours or leave their sites."}, "notes": ["Two nearby atoms of unlike elements, from among Ba and Sb, were exchanged in a supercell of 48 atoms that repeats every 10.8 Å, and all atoms were relaxed in the fixed cell.", "An element's sites are numbered in the order in which the structure lists them.", "The values leave out spin–orbit coupling."], "values": {"energy_to_exchange_two_nearby_atoms_eV": 1.85}, "structure": {"cell": {"a": 10.831, "b": 8.559, "c": 6.502, "beta": 112.53}, "sites": [["Ba", "4i", 0.1636, 0, 0.323], ["Sb", "4i", 0.4877, 0, 0.7733], ["Sb", "8j", 0.1381, 0.2216, 0.7984]], "relaxed_in": "r²SCAN+rVV10", "starting_structure": "a calculated one from the Materials Project"}, "ground_state": {"method": "r²SCAN+rVV10", "program": "dft", "energy_above_hull_meV_per_atom": 0, "magnetic_order": "none"}, "notes_on_the_results": {"notes": ["The cheapest pair is Ba–Sb1 (3.61 Å), whose exchange takes 1.85 eV.", "The mean distance to the atoms that were nearest to each site goes from 3.65 to 3.66 Å with Sb on Ba's site (1 Ba and 8 Sb, which end at 2.89 to 4.35 Å) and from 2.86 to 3.56 Å with Ba on Sb1's site (3 Sb). Those atoms are each site's nearest before the swap, and needn't be so afterwards. The distances that shorten by 0.4 Å or more, to under 3.6 Å, are 1 Ba–Sb from 4.34 to 3.38 Å and 2 Sb–Sb from 3.59 to 2.89 Å. In all, 1 Sb and 1 Ba move by 1.2 Å.", "A learned potential (PET-OMat) gave DFT its first guesses, and found no other low minimum by pushing the atoms around this pair, leaving aside any in which it goes back. Also relaxed: Ba–Sb2 (3.49 Å), 0.34 eV higher; Ba–Sb2 (3.59 Å), 0.45 eV higher; Ba–Sb1 (4.06 Å), 0.53 eV higher; Ba–Sb2 (3.73 Å), 0.81 eV higher; Ba–Sb2 (3.82 Å), 1.43 eV higher. That comparison is only on the relaxation's coarser k-points."]}, "run_times": {"this_property": ["The learned potential PET-OMat, relaxations of a supercell with an antisite pair (48 atoms, 6 defect positions): 41 s on 16 vCPUs (Intel Xeon).", "r²SCAN+rVV10 relaxation in a fixed cell, 7 runs (48 atoms, 12 k-points): from 41 s (5 steps) to 2.1 min (11 steps) on 16 vCPUs (AMD EPYC), summing to 8.4 min.", "r²SCAN+rVV10 single point, 2 runs: 38 s (8 atoms, 648 k-points) and 2.6 min (48 atoms, 108 k-points) on 16 vCPUs (AMD EPYC).", "r²SCAN+rVV10 single point (8 atoms, 72 k-points): 11 s on 4 vCPUs (AMD EPYC).", "Together these used 3.3 vCPU-hours.", "Its runs, timed or not, include those on the perfect crystal."]}}